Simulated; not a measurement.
{"material": "V(110) on LiCl(110) (rock salt structure)", "family": "metal films on oxides and halides", "design": {"metal": "V(110)", "substrate": "LiCl(110)"}, "interface": "V(110) on LiCl(110) (rock salt structure)", "metal_structure": "bcc", "model": "A clean film on a clean face, at 0 K. It is strained to a common cell with at least six of its atoms to a layer, and never to a smaller one or a multiple of that, even where the two lattices match, so it usually meets the face at many different sites. The work of adhesion is the work to part them, or twice the metal's surface energy if that is less. The contact angle follows from it by the Young–Dupré equation.", "method": "r²SCAN+rVV10 with PAW at 450 eV, in the DFT code. The learned potential PET-MAD searched for the face's reconstruction and the film's placing, and DFT relaxed the lowest that it found, with the ceramic's lower half held and the film's outer layers rigid. There is no dipole correction. Each material's crystal and surface energy, and an insulator's band edges, were calculated once beforehand, and aren't among this design's timed runs.", "check_against_measurements": {"summary": "The work of adhesion was compared with published wetting, mostly read at second hand (Harding 1970, Ogino 1973, Li 1992, Gladkikh 2015, and others). Nearly all is of liquid drops, whose works were divided by 0.78, the median ratio of the liquids' measured tensions to the calculated surface energies. On 46 pairs, changes were 0.73 J/m² off, against 0.84 for predicting none, but changes of substrate alone were no better than predicting none, and Fe, Co and Ni on silica came out about 1 J/m² too low. So the least change is supported only for a change of metal. A single contact angle, fitted to all pairs, does better, at 0.60. Pairs that reacted in the laboratory were left out, though some are allowed here, such as Ti on MgO. The angle was not scored, and the height and the barrier are unchecked. Three pairs that were found later, on Y₂O₃ and BaTiO₃, were missed by 0.4 to 0.6 J/m², and leave those figures nearly as they are. Only 16 of the listed crystals were compared, so the rest are unchecked, as are films of Sb, Bi and compounds.", "properties": {"work of adhesion": {"bar": "missed, with an error in a change of 0.73 J/m² where at most 0.45 was allowed, and 73% of signs right where 80% were needed", "least_change_taken_as_resolved": "0.8 J/m²"}}, "failed": {"a work of adhesion's change between two substrates": "an error in a change of 0.68 J/m², against a bar of 0.45 and 0.60 for predicting no change"}}, "work_of_adhesion_J_per_m2": 0.86, "work_to_part_J_per_m2": 0.86, "work_to_part_before_sides_relax_J_per_m2": 1.05, "work_to_part_by_PET_MAD_J_per_m2": 0.78, "given_back_as_sides_relax_J_per_m2": {"film": 0.12, "ceramic": 0.07}, "contact_angle_degrees": 135, "metal_surface_energy_J_per_m2": 2.92, "ceramic_surface_energy_mean_of_both_faces_J_per_m2": 0.5, "first_layer_above_highest_ceramic_atom_angstrom": 2.2, "first_layer_to_nearest_ceramic_atom": {"V–Cl": {"least_angstrom": 2.56, "mean_angstrom": 2.84, "film_atoms": 6, "film_atoms_near_the_least": 5, "near_means_within_angstrom": 0.35}, "V–Li": {"least_angstrom": 2.76, "mean_angstrom": 3.02, "film_atoms": 6, "film_atoms_near_the_least": 4, "near_means_within_angstrom": 0.35}}, "in_the_top_angstrom_of_a_cell_of_the_bare_face": "1 Cl and 1 Li", "area_angstrom2": 36.5, "film_principal_strains": [-0.0144, -0.0144], "angle_as_laid_between_film_shortest_in_plane_bond_and_face_shortest_repeat_degrees": 19.5, "k_mesh": [5, 4, 1], "electron_barrier_with_HSE06_edges_eV": 2.39, "ceramic_HSE06_gap_on_its_mesh_eV": 7.91, "barrier_range_over_the_middle_atoms_eV": 0.19, "barrier_definition": "The bulk's HSE06 conduction edge, lined up on the electrostatic potential at the slab's middle atoms, less the slab's r²SCAN+rVV10 Fermi level. The range is the span of those atoms' line-ups. That span is between single sites of a thin, relaxed slab, and isn't the mean's error. In 173 test designs the innermost atoms alone moved the mean by at most about 0.25 eV.", "bulk_HSE06_and_r2SCAN_edges_seconds_on_16_CPUs": 10, "crystals": ["LiCl is indexed in Fm-3m, with a = 5.080 Å, as DFT relaxed it. It started from the Crystallography Open Database's entry 1010326, which PET-MAD relaxed first."], "structure_relaxed_by_PET_MAD": {"cell_angstrom": [[0.0, 5.08, 0.0], [-7.184, 0.0, 0.0], [0.0, 0.0, 27.011]], "elements": ["Cl", "Cl", "Li", "Li", "Cl", "Cl", "Li", "Li", "Cl", "Cl", "Li", "Li", "Cl", "Cl", "Li", "Li", "Cl", "Cl", "Li", "Li", "V", "V", "V", "V", "V", "V", "V", "V", "V", "V", "V", "V", "V", "V", "V", "V", "V", "V", "V", "V", "V", "V", "V", "V"], "positions_angstrom": [[-3.6, 2.537, 5.5], [-0.008, 2.537, 5.5], [-3.597, 5.066, 5.786], [-0.005, 5.066, 5.786], [-1.802, 5.078, 7.337], [-5.394, 5.078, 7.337], [-1.813, 2.533, 7.188], [-5.405, 2.533, 7.188], [-3.592, 2.54, 9.146], [0.0, 2.54, 9.146], [-3.592, 0.0, 9.146], [0.0, 0.0, 9.146], [-1.778, 0.006, 10.998], [-5.369, 0.0, 10.95], [-1.81, 2.546, 10.771], [-5.386, 2.547, 10.755], [-3.495, 2.791, 13.029], [0.052, 2.31, 13.032], [-3.59, 5.341, 12.634], [0.024, 4.836, 12.642], [-4.134, 4.181, 15.087], [-4.074, 6.674, 15.125], [-6.474, 6.005, 15.076], [-8.896, 5.094, 15.264], [-6.533, 3.509, 15.125], [-8.896, 7.637, 14.867], [-2.907, 3.385, 17.198], [-2.908, 5.932, 17.213], [-5.301, 5.092, 17.22], [-7.69, 4.252, 17.211], [-5.3, 7.632, 17.209], [-7.691, 6.798, 17.197], [-4.1, 4.246, 19.407], [-4.1, 6.786, 19.407], [-6.495, 5.939, 19.407], [-8.89, 5.092, 19.407], [-6.495, 3.399, 19.407], [-8.89, 7.632, 19.407], [-2.903, 3.399, 21.511], [-2.903, 5.939, 21.511], [-5.298, 5.092, 21.511], [-7.692, 4.246, 21.511], [-5.298, 7.632, 21.511], [-7.692, 6.786, 21.511]]}, "structure_relaxed_by_DFT": {"cell_angstrom": [[0.0, 5.08, 0.0], [-7.184, 0.0, 0.0], [0.0, 0.0, 27.011]], "elements": ["Cl", "Cl", "Li", "Li", "Cl", "Cl", "Li", "Li", "Cl", "Cl", "Li", "Li", "Cl", "Cl", "Li", "Li", "Cl", "Cl", "Li", "Li", "V", "V", "V", "V", "V", "V", "V", "V", "V", "V", "V", "V", "V", "V", "V", "V", "V", "V", "V", "V", "V", "V", "V", "V"], "positions_angstrom": [[-3.6, 2.537, 5.5], [-0.008, 2.537, 5.5], [-3.597, 5.066, 5.786], [-0.005, 5.066, 5.786], [-1.802, 5.078, 7.337], [-5.394, 5.078, 7.337], [-1.813, 2.533, 7.188], [-5.405, 2.533, 7.188], [-3.592, 2.54, 9.146], [0.0, 2.54, 9.146], [-3.592, 0.0, 9.146], [0.0, 0.0, 9.146], [-1.782, 0.006, 10.934], [-5.378, 0.001, 10.88], [-1.793, 2.542, 10.924], [-5.379, 2.545, 10.924], [-3.535, 2.719, 12.853], [0.044, 2.367, 12.864], [-3.583, 5.277, 12.613], [0.006, 4.892, 12.617], [-4.113, 4.2, 15.095], [-4.11, 6.671, 15.077], [-6.511, 5.986, 15.084], [-8.908, 5.093, 15.223], [-6.519, 3.513, 15.074], [-8.908, 7.639, 14.858], [-2.901, 3.394, 17.153], [-2.937, 5.939, 17.178], [-5.308, 5.092, 17.175], [-7.681, 4.244, 17.175], [-5.31, 7.63, 17.179], [-7.716, 6.791, 17.148], [-4.107, 4.244, 19.283], [-4.107, 6.784, 19.283], [-6.502, 5.938, 19.283], [-8.896, 5.091, 19.283], [-6.502, 3.398, 19.283], [-8.896, 7.631, 19.283], [-2.91, 3.398, 21.388], [-2.91, 5.938, 21.388], [-5.304, 5.091, 21.388], [-7.699, 4.244, 21.388], [-5.304, 7.631, 21.388], [-7.699, 6.784, 21.388]]}, "run_times": ["search of a film's placings with PET-MAD (44 atoms): 48 s on 16 vCPUs (AMD EPYC).", "r²SCAN+rVV10 relaxation of a slab, 5 runs (20 to 44 atoms): 30 to 192 s each on 16 vCPUs (AMD EPYC, Intel Xeon).", "r²SCAN+rVV10 levels of a slab (44 atoms): 46 s on 16 vCPUs (Intel Xeon)."]}